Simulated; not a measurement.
{"formula": "Ni9Al2Sn", "space_group": "P4/mmm", "property": "relaxed structure and formation energy", "method": {"name": "r²SCAN", "program": "dft", "known_error": "On magnetic metals in our tests, it missed measured formation enthalpies by 0.08 eV per atom and volumes by 2% on average. Its competing phases and elements may have used any of our builds. Put on one zero, their energies agreed within 0.13 meV per atom in nine of ten, but about one magnetic run in fifty ended in another state."}, "notes": ["A learned potential took the relaxation's first steps, and DFT finished it. No distortion of lower symmetry was looked for, except any that an order of spins or orbitals brings, so the crystal may be unstable against one.", "The values with spin–orbit coupling rest on a further run, with no atom moved and the spins started along c. All the others leave it out.", "The hull is built from a list of measured and predicted phases of these elements, in the same method. Most of those were relaxed by a learned potential and then loosely by DFT, which in a few left the potential's cell as it was.", "In our tests the cohesive energies of 22 transition metals missed by 0.4 eV per atom on average, and a compound carries its elements' errors in proportion.", "The states at the Fermi level are averaged over about 0.1 eV.", "A label such as Ni1 counts that element's sites, in the structure's order.", "The formation energy is relative to ferromagnetic fcc Ni, fcc Al and grey Sn.", "Our list of phases has no other structure of this formula, so none was compared.", "r²SCAN puts grey tin, the reference for Sn, about 0.1 eV per atom too far below white tin, the metal (against the real difference in Mehl et al., arXiv:2010.07168). So a metal's formation energy can be about 0.1 eV too high for each Sn atom, as our fit to measured intermetallics also finds, with a wide scatter. That changes its energy above the hull only where elemental Sn is a competing phase."], "caution": "Some of these results are doubtful; see the notes after them.", "structure": {"cell": {"a": 3.595, "c": 10.68}, "sites": [["Ni", "1a", 0, 0, 0], ["Ni", "2e", 0, 0.5, 0.5], ["Ni", "2g", 0, 0, 0.3385], ["Ni", "4i", 0, 0.5, 0.1787], ["Al", "2h", 0.5, 0.5, 0.3392], ["Sn", "1c", 0.5, 0.5, 0]], "relaxed_in": "r²SCAN", "before_relaxation": {"source": "a calculated one from the Alexandria database", "space_group": "P4/mmm", "cell": {"a": 3.635, "c": 10.797}, "sites": [["Ni", "1a", 0, 0, 0], ["Ni", "2e", 0, 0.5, 0.5], ["Ni", "2g", 0, 0, 0.339], ["Ni", "4i", 0, 0.5, 0.1789], ["Al", "2h", 0.5, 0.5, 0.3397], ["Sn", "1c", 0.5, 0.5, 0]]}}, "values": {"formation_energy_eV_per_atom": -0.316, "energy_above_hull_meV_per_atom": 11, "cohesive_energy_eV_per_atom": 4.68, "band_gap_eV": 0.0, "states_at_fermi_level_per_eV_per_atom": 0.59, "unenhanced_sommerfeld_coefficient_mJ_per_K2_per_mol_of_atoms": 1.4, "density_g_per_cm3": 8.43, "volume_Å3_per_atom": 11.5, "magnetic_order": "ferromagnetic", "kind_of_order_is_decided_in_this_method": false, "net_moment_μB_per_formula_unit": 2.09, "formation_energy_with_spin_orbit_eV_per_atom": -0.316, "band_gap_with_spin_orbit_eV": 0.0, "states_at_fermi_level_with_spin_orbit_per_eV_per_atom": 0.59, "dimensions_of_bonding": 3, "is_polar": false, "nearest_neighbours_Å": {"Ni–Al": 2.48, "Ni–Ni": 2.48, "Ni–Sn": 2.54}, "neighbours": {"Ni1": "4 Sn at 2.54 Å and 8 Ni at 2.62 Å [cuboctahedron]", "Ni2": "4 Al at 2.49 Å and 8 Ni (4 at 2.49 and 4 at 2.54 Å) [cuboctahedron]", "Ni3": "8 Ni (4 at 2.48 and 4 at 2.49 Å) and 4 Al at 2.54 Å [cuboctahedron]", "Ni4": "8 Ni (2 at 2.48, 4 at 2.54 and 2 at 2.62 Å), 2 Al at 2.48 Å and 2 Sn at 2.62 Å [cuboctahedron]", "Al": "12 Ni (4 at 2.48, 4 at 2.49 and 4 at 2.54 Å) [cuboctahedron]", "Sn": "12 Ni (4 at 2.54 and 8 at 2.62 Å) [cuboctahedron]"}, "shortest_distances_of_other_pairs_Å": {"Al–Al": 3.44, "Sn–Sn": 3.59, "Al–Sn": 3.62}, "lowest_mixture_of_other_formulas": [{"formula": "Ni3Al", "space_group": "Pm-3m", "share_of_atoms": 0.667, "formation_energy_eV_per_atom": -0.424, "structure_is_from": "the Materials Project"}, {"formula": "Ni3Sn2", "space_group": "Pnma", "share_of_atoms": 0.208, "formation_energy_eV_per_atom": -0.215, "structure_is_from": "the Materials Project"}, {"formula": "Ni", "share_of_atoms": 0.125}], "energy_above_that_mixture_meV_per_atom": 11}, "notes_on_the_results": {"notes": ["The relaxed crystal is itself among the listed phases, one from Alexandria.", "The magnetic order is undecided, since the lowest states are too close to rank with confidence. DFT often gives a metal weak moments that the real one lacks, so this one's may not be real."]}, "run_times": {"relaxation_and_ground_state": ["The learned potential PET-OMat, first guess at the structure, which DFT may not use (12 atoms): 7 s on 4 vCPUs (Intel Xeon).", "r²SCAN single point, 38 runs (12 atoms): from 14 s (256 k-points, light settings) to 76 s (256 k-points, spin-polarised, light settings) on 4 vCPUs (AMD EPYC), summing to 27 min.", "r²SCAN single point, 10 runs (spin-polarised): from 14 s (12 atoms, 600 k-points) to 52 s (24 atoms, 128 k-points, light settings) on 16 vCPUs (AMD EPYC), summing to 4.9 min.", "r²SCAN relaxation (12 atoms, 300 k-points, spin-polarised, 5 steps): 17 s on 16 vCPUs (AMD EPYC).", "r²SCAN single point, 6 runs (24 atoms, 128 k-points, spin-polarised, light settings): 56 s to 3.3 min each on 16 vCPUs (AMD EPYC), summing to 14 min.", "r²SCAN single point, 8 runs (12 atoms, 256 k-points, spin-polarised, light settings): 70 s to 4.4 min each on 4 vCPUs (AMD EPYC), summing to 27 min.", "r²SCAN single point with band energies (12 atoms, 784 k-points, bands at 170 k-points, spin-polarised): 26 s on 16 vCPUs (AMD EPYC).", "r²SCAN single point with density of states (12 atoms, 128 k-points, 1,024-point k-mesh for the density of states, spin-polarised): 16 s on 16 vCPUs (AMD EPYC).", "r²SCAN+SOC single point with density of states (12 atoms, 128 k-points, 1,024-point k-mesh for the density of states): 40 s on 16 vCPUs (AMD EPYC).", "Together these used 9.2 vCPU-hours."]}}